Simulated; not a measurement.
{"formula": "Fe2Rh6Ir", "space_group": "C2/m", "property": "orbital make-up of the electronic states", "method": {"name": "r²SCAN, with Löwdin's projections of the states", "program": "our DFT code", "known_error": "In our tests on 61 crystals, our DFT code and VASP agreed within 0.05 eV on a centre and 1 point on a share nine times in ten, but another choice of orbitals often changes a share by 10 to 60% of itself, and typically moves a centre by 0.1 eV, or by 0.3 for an early metal's d and 0.7 for a metal's p."}, "notes": ["Our DFT code projects the states on free atoms' orbitals, made orthogonal by Löwdin's method, and our own script averages over energy, so counts and shares are approximate.", "A shell's centre is the mean energy of the middle 80% of its filled states, over all its element's atoms, and its marks are the means around their 10% and 90% points. Its count includes its share of the bonds, so a formally empty shell has one too.", "Energies are from the Fermi level, and states are counted down to −12 eV. A shell may have gaps between its marks, so its centre is a mean and needn't be a level. Weight in a distant band can pull a mark far out, and the centre too.", "Densities of states are of both spins, and are converged to about 5%, except beside narrow peaks and in dips. Those at the Fermi level are averaged over about 0.1 eV, so beside a steep edge they take in its tail.", "The rest of the states lies in shells that aren't named, such as most elements' outer s, or in no orbital, as between the atoms. Most metals' empty p shells aren't projected on, so their neighbours' counts and shares take in part of that weight.", "These states are calculated without spin–orbit coupling, which would split Ir 5d.", "The remaining notes are on the crystal's structure and ground state.", "r²SCAN puts the magnetic metals Cr, Fe and Co too low in energy beside many of their compounds, so one that has been made can seem unstable, most of all where that element is among its competing phases.", "r²SCAN can give a metal moments that are too large, or that the real one lacks, and can choose the wrong order."], "structure": {"cell": {"a": 13.905, "b": 2.697, "c": 7.204, "beta": 115.38}, "sites": [["Fe", "4i", 0.1471, 0, 0.6632], ["Rh", "4i", 0.19, 0, 0.3332], ["Rh", "4i", 0.3339, 0, 0.0052], ["Rh", "4i", 0.48, 0, 0.6629], ["Ir", "2a", 0, 0, 0]], "relaxed_in": "r²SCAN", "starting_structure": "a calculated one from the Alexandria database"}, "values": {"filled_shells": {"Fe 3d": {"electrons_per_atom": 6.5, "centre_eV": -3.35, "lower_mark_eV": -5.3, "upper_mark_eV": -0.8}, "Rh 4d": {"electrons_per_atom": 8.2, "centre_eV": -2.99, "lower_mark_eV": -5.5, "upper_mark_eV": -0.6}, "Ir 5d": {"electrons_per_atom": 7.8, "centre_eV": -3.63, "lower_mark_eV": -6.0, "upper_mark_eV": -0.8}}, "states_at_the_fermi_level_per_eV_per_atom": 1.05, "mean_states_per_eV_per_atom_in_ranges_from_the_fermi_level": {"−1.5 to 0 eV": 1.23, "−0.3 to 0 eV": 1.16, "0 to 0.3 eV": 1.02, "0 to 1.5 eV": 0.97}, "shares_at_the_fermi_level_percent": {"Rh 4d": 70, "Fe 3d": 13, "Ir 5d": 9, "the rest": 7}, "states_at_the_fermi_level_per_eV_per_atom_of_its_element": {"Fe 3d": 0.62, "Rh 4d": 1.1, "Ir 5d": 0.89}}, "ground_state": {"method": "r²SCAN", "program": "our DFT code", "energy_above_hull_meV_per_atom": 73, "magnetic_order": "antiferromagnetic"}, "notes_on_the_results": {"notes": ["Within 1.5 eV of the Fermi level the density of states, per eV and atom and averaged over about 0.1 eV, is highest (1.40) at −0.50 eV. Within 1.5 eV of the Fermi level it is lowest (0.87) at +0.60 eV."]}, "run_times": {"this_property": ["Our DFT code, r²SCAN single point with density of states (18 atoms, 13×13×13 k-mesh, 25×25×25 k-mesh for the density of states, spin-polarised): 11 min on 32 vCPUs (AMD EPYC)."]}}